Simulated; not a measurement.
{"formula": "KYHg2F8", "space_group": "Pmmm", "property": "refractive index and optical absorption", "method": {"name": "r²SCAN by independent particles, moved to HSE06's gap, without excitons, local fields, phonons or spin–orbit coupling", "program": "dft", "known_error": "In our tests on 54 crystals with direct gaps over 1.2 eV, it missed the refractive index measured below the gap by 3% on average, while Abbe numbers were about a quarter too high, and absorption near the edge was often only half the measured."}, "notes": ["If p, d or f levels of Hg form a band edge, spin–orbit coupling mixes them, which can brighten a weak or forbidden transition, though not one that parity forbids, and can shrink the spread between polarisations.", "The onsets rest on HSE06's gap, which is too narrow in such halides, and leave out excitons, which lower a real edge and so take back part of that error. In our tests on five, that gap lay from 1.5 eV under the measured edge of absorption to 0.3 above it.", "The remaining notes are on the crystal's structure and ground state.", "The gap of a halide in r²SCAN is typically 25 to 35% too narrow, by our tests.", "With spin–orbit coupling a gap in r²SCAN is usually too narrow, so it needn't be nearer the real one than the gap without."], "caution": "Some of these results are doubtful; see the notes after them.", "values": {"refractive_index_at_long_wavelengths": 1.61, "electronic_permittivity": 2.61, "refractive_index_at_589_nm": 1.63, "refractive_index_at_589_nm_by_polarisation": {"along a": 1.62, "along b": 1.63, "along c": 1.64}, "birefringence_at_long_wavelengths": 0.018, "birefringence_at_589_nm": 0.019, "abbe_number": 46, "onset_of_direct_absorption_at_1_per_μm_eV": 4.87, "onset_above_band_gap_eV": 0.74, "onset_of_direct_absorption_at_10_per_μm_eV": 5.75, "direct_absorption_at_589_nm_per_μm": 0, "efficiency_of_an_ideal_solar_cell_0.5_μm_thick_by_direct_absorption_percent": 0.0}, "structure": {"cell": {"a": 3.974, "b": 5.644, "c": 7.902}, "sites": [["K", "1a", 0, 0, 0], ["Y", "1c", 0, 0, 0.5], ["Hg", "2t", 0.5, 0.5, 0.2398], ["F", "2o", 0.5, 0.272, 0], ["F", "2p", 0.5, 0.2242, 0.5], ["F", "4u", 0, 0.2545, 0.2832]], "relaxed_in": "r²SCAN", "starting_structure": "a calculated one from the Alexandria database"}, "ground_state": {"method": "r²SCAN", "program": "dft", "energy_above_hull_meV_per_atom": 44, "magnetic_order": "none"}, "notes_on_the_results": {"notes": ["Every transition is moved up by 1.35 eV, which makes the least direct gap 4.17 eV, as in HSE06. The band gap in HSE06 is 4.13 eV, and without phonons nothing is absorbed between the two.", "The transition across r²SCAN's least direct gap, at Γ, is forbidden or nearly so: its Kane energy 2|p|²/m is under 0.01 eV. The first transition at that point whose mean Kane energy is 1 eV or more lies 1.42 eV higher.", "Direct absorption that is under 1 per μm, but can still matter in a thick piece, begins at the least direct gap of 4.17 eV.", "Some polarisation reaches 1 per μm at 4.58 eV, and at 4.96 eV all of them do, a spread of 0.38 eV. By axis, it is first reached at 4.85 eV along a, 4.58 eV along b and 4.96 eV along c.", "Up to 11 eV, the mean ε₂, smoothed by 0.1 eV, has a peak of 1.7 at 8.2 eV.", "Spin–orbit coupling, which is left out, narrows the least direct gap by 0.13 eV, and may move the onsets by as much."]}, "run_times": {"this_property": ["HSE06 single point (12 atoms, 64 k-points): 22 s on 16 vCPUs (Intel Xeon).", "r²SCAN single point with independent-particle optics (12 atoms, 96 k-points, 48-point k-mesh for the optics, 101 bands, k·p interpolation between the k-points): 60 s on 4 vCPUs (Intel Xeon).", "r²SCAN single point with independent-particle optics (12 atoms, 96 k-points, 1 k-point for the optics, 25 empty bands): 21 s on 4 vCPUs (Intel Xeon).", "Together these used 11 vCPU-minutes."]}}